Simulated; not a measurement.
{"formula": "CaPt4Ga2Al", "space_group": "R-3m", "property": "Bader charges", "method": {"name": "r²SCAN, with Bader's analysis of the density", "program": "our DFT code", "known_error": "In our tests on over 100 crystals, our DFT code's and VASP's mean charges of an element differed by 0.01 e in the median, and by about 0.3 e at most, in perchlorates, where our DFT code's match a calculation with all the electrons."}, "notes": ["Sites are numbered by element in the order of the structure's list, and are given only where an element's atoms differ by 0.05 e or more.", "A Bader charge is not an oxidation state: in a salt it's usually smaller, and in an alloy it also counts how the atoms share the space.", "Our own script averages the atoms' charges, and gives any maximum of the density on a bond between two like atoms of a non-metal or metalloid to those atoms.", "Electrons between the atoms, as in an electride, count as an atom's unless the density has a maximum there.", "The values leave out spin–orbit coupling."], "values": {"mean_charges_e": {"Ca": 1.45, "Pt": -1.27, "Ga": 0.69, "Al": 2.24}, "charges_of_unlike_sites_e": {"Pt1": -1.09, "Pt2": -1.44}, "mean_basin_volumes_Å3": {"Ca": 13.4, "Pt": 23.2, "Ga": 13.4, "Al": 4.4}}, "structure": {"cell": {"a": 4.283, "c": 25.977}, "sites": [["Ca", "3a", 0, 0, 0], ["Pt", "6c", 0, 0, 0.1364], ["Pt", "6c", 0, 0, 0.4067], ["Ga", "6c", 0, 0, 0.2489], ["Al", "3b", 0, 0, 0.5]], "relaxed_in": "r²SCAN", "starting_structure": "a calculated one from the Alexandria database"}, "ground_state": {"method": "r²SCAN", "program": "our DFT code", "energy_above_hull_meV_per_atom": 102, "magnetic_order": "none"}, "run_times": {"this_property": ["Our DFT code, r²SCAN single point with Bader charges (8 atoms, 722 k-points): 46 s on 4 vCPUs (Intel Xeon)."]}}